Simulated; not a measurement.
{"formula": "MgIrTlH6", "space_group": "P312", "property": "Mössbauer parameters", "of": {"nucleus": "193Ir"}, "method": {"name": "r²SCAN", "program": "dft", "known_error": "These runs use's own PAW data, which differ from the ground state's."}, "notes": ["Spin–orbit coupling is left out, which can move the gradients at and beside Ir and Tl. In our tests it moved some heavy elements' by next to nothing, and Bi's in Bi₂Se₃ by over half.", "The remaining notes are on the crystal's structure and ground state.", "The gap in r²SCAN is typically 20 to 30% too narrow, by our tests.", "With spin–orbit coupling a gap in r²SCAN is usually too narrow, so it needn't be nearer the real one than the gap without."], "structure": {"cell": {"a": 4.743, "c": 5.798}, "sites": [["Mg", "1a", 0, 0, 0], ["Ir", "1c", "1/3", "2/3", 0], ["Tl", "1f", "2/3", "1/3", 0.5], ["H", "6l", 0.0522, 0.3963, 0.1777]], "relaxed_in": "r²SCAN", "starting_structure": "a calculated one from the Alexandria database"}, "values": {"sites": {"Ir": {"isomer_shift_mm_per_s": 0.4, "quadrupole_splitting_mm_per_s": 0.86, "Vzz_1e21_V_per_m2": 5.55, "asymmetry": 0, "Vzz_axis": "along c"}}}, "ground_state": {"method": "r²SCAN", "program": "dft", "energy_above_hull_meV_per_atom": 27, "magnetic_order": "none"}, "notes_on_the_results": {"notes": ["The parameters are for atoms at rest. Velocities are for the γ ray of 73 keV. The splitting has the sign of eQVzz, for the ground level's tabulated quadrupole moment Q of +751 mb (Stone, IAEA, INDC(NDS)-0833, 2021).", "By Löwdin's projections in the DFT code, Ir's d orbitals hold 8.14 electrons, and dxy + dx²−y² − (dxz + dyz)/2 − dz² is +0.09, with z along the axis of Vzz. These counts move charge from anions to cations, so they compare only between sites with like neighbours, and to about 0.03 electron. A positive imbalance makes Vzz more positive, but uneven p orbitals, which aren't counted, often outweigh it.", "The isomer shift is against Ir metal, from the density at the nucleus by a straight line that is fitted to the measured shifts of 7 sites. So few sites make the known error itself unsure, and five of them are complex ions, which we calculated in salts of our own choice."]}, "run_times": {"this_property": ["r²SCAN single point with electric field gradients (9 atoms, 448 k-points): 11 s on 4 vCPUs (Intel Xeon).", "r²SCAN single point (9 atoms, 448 k-points): 24 s on 4 vCPUs (Intel Xeon).", "Together these used 2.3 vCPU-minutes."]}}